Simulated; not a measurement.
{"formula": "GdFe3(BO3)4", "space_group": "R32", "property": "magnetic ground state among collinear orders", "method": {"name": "r²SCAN+U (U = 2.5 eV on Fe)", "program": "dft", "known_error": "On oxides and halides with a U in our tests, it told rightly whether a magnet has a net moment or is an antiferromagnet in 158 of 184, missed measured ordered moments by 0.3 μB on average, and gave an order to 10 of 11 that really have none. Its competing phases and elements may have used one too. Put on one zero, their energies agreed within 0.13 meV per atom in nine of ten, but about one magnetic run in fifty ended in another state."}, "notes": ["The moments are spins alone, and a site's is that within a sphere whose radius is about 0.4 of its atom's shortest bond.", "A label such as O3 counts that element's sites, in the structure's order.", "In our tests on oxides, the gap in r²SCAN with a U missed measured ones by 0.5 eV on average, and was about as often too wide as too narrow."], "caution": "Some of these results are doubtful; see the notes after them.", "values": {"magnetic_order": "antiferromagnetic", "kind_of_order_is_decided_in_this_method": true, "net_moment_μB_per_formula_unit": 0.0, "site_moments_μB": {"Gd": [6.9, -6.9], "Fe": [4.04, -4.04], "O3": [0.06, -0.06]}, "list_of_orders": [{"order": "the ground state's order (spins opposed in all of the Fe–Fe pairs at 3.19 Å, all at 4.39 Å and none of the Fe–Gd pairs at 3.78 Å)", "energy_meV_per_magnetic_atom": -16.0}, {"order": "spins opposed in all of the Fe–Fe pairs at 3.19 Å, all at 4.39 Å and all of the Fe–Gd pairs at 3.78 Å", "energy_meV_per_magnetic_atom": -14.8}, {"order": "spins opposed in all of the Fe–Fe pairs at 3.19 Å, 1/3 at 4.39 Å and 2/3 of the Fe–Gd pairs at 3.78 Å", "energy_meV_per_magnetic_atom": -13.3}, {"order": "parallel spins", "energy_meV_per_magnetic_atom": 0}, {"order": "Fe opposed to Gd (spins opposed in none of the Fe–Fe pairs at 3.19 Å, none at 4.39 Å and all of the Fe–Gd pairs at 3.78 Å)", "energy_meV_per_magnetic_atom": 1.1}]}, "structure": {"cell": {"a": 9.578, "c": 7.6}, "sites": [["Gd", "3a", 0, 0, 0], ["Fe", "9d", 0.5488, 0, 0], ["B", "3b", 0, 0, 0.5], ["B", "9e", 0.4489, 0, 0.5], ["O", "9e", 0.5923, 0, 0.5], ["O", "9e", 0.8562, 0, 0.5], ["O", "18f", 0.0237, 0.2112, 0.1826]], "relaxed_in": "r²SCAN+U (U = 2.5 eV on Fe)", "starting_structure": "a measured one from the Crystallography Open Database"}, "ground_state": {"method": "r²SCAN+U", "program": "dft", "energy_above_hull_meV_per_atom": 10}, "notes_on_the_results": {"notes": ["By their coarse meshes of k-points, the list's energies can be several meV off.", "Fe spins are opposed in all of the Fe–Fe pairs at 3.20 Å and in all at 4.38 Å. Gd spins are opposed in all of the Gd–Gd pairs at 6.08 Å and in none at 7.50 Å.", "This is the lowest state found from ten collinear starts. The list's distances and energies, per Gd or Fe atom, are from rougher runs with fewer k-points, on the structure relaxed from parallel spins. With the two compared states relaxed and with the full k-points, this state lies 16.7 meV per Gd or Fe atom below parallel spins. The list leaves out further states, from −11.8 up."]}}